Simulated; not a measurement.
{"formula": "KNa2UBr6", "space_group": "R3", "property": "Bader charges", "method": {"name": "r²SCAN+U (U = 1 eV on uranium), with Bader's analysis of the density", "program": "our DFT code", "known_error": "In our tests on over 100 crystals, our DFT code's and VASP's mean charges of an element differed by 0.01 e in the median, and by about 0.3 e at most, in perchlorates, where our DFT code's match a calculation with all the electrons."}, "notes": ["A Bader charge is not an oxidation state: in a salt it's usually smaller, and in an alloy it also counts how the atoms share the space.", "Our own script averages the atoms' charges, and gives any maximum of the density on a bond between two like atoms of a non-metal or metalloid to those atoms.", "The values leave out spin–orbit coupling.", "The remaining notes are on the crystal's structure and ground state.", "The ground state's moments on uranium are the spins alone, without the orbital moments that spin–orbit coupling brings. The real moments on uranium, and their order, may be quite different, or they may vanish.", "In our tests on UO₂, CeO₂ and CeF₃, the gap in r²SCAN+U was about 1 to 3 eV too narrow (against the measured gaps in Chen and Kaltsoyannis, J. Phys. Chem. C 126, 11426, 2022; Lukens et al., Chemical Science, 2023; and Itoh et al., Journal of Luminescence, 2009).", "With spin–orbit coupling a gap in r²SCAN+U is usually too narrow, so it needn't be nearer the real one than the gap without.", "r²SCAN+U can choose the wrong magnetic order, or give one to a crystal that really has none."], "caution": "The crystal's structure or ground state is in some doubt; see the notes after the results.", "structure": {"cell": {"a": 7.606, "c": 20.628}, "sites": [["K", "3a", 0, 0, 0], ["Na", "3a", 0, 0, 0.1988], ["Na", "3a", 0, 0, 0.7102], ["U", "3a", 0, 0, 0.5154], ["Br", "9b", 0.0094, 0.3473, 0.7783], ["Br", "9b", 0.0661, 0.7138, 0.2745]], "relaxed_in": "r²SCAN+U (U = 1 eV on uranium)", "starting_structure": "a calculated one from the Alexandria database"}, "values": {"mean_charges_e": {"K": 0.86, "Na": 0.88, "U": 2.04, "Br": -0.78}, "mean_basin_volumes_Å3": {"K": 22.4, "Na": 10.0, "U": 23.4, "Br": 44.9}}, "ground_state": {"method": "r²SCAN+U", "program": "our DFT code", "energy_above_hull_meV_per_atom": 30, "magnetic_order": "ferromagnetic", "kind_of_order_is_decided_in_this_method": false}, "notes_on_the_results": {"notes": ["The basins leave out 3% of the cell, where the density is under 0.001 electrons per bohr³.", "The remaining notes are on the crystal's structure and ground state.", "The magnetic order is undecided, since the lowest states are too close to rank with confidence. The spins lie 7.6 Å or more apart and hardly couple, so they would be paramagnetic at all but the lowest temperatures."]}, "run_times": {"this_property": ["Our DFT code, r²SCAN+U single point with Bader charges (10 atoms, 128 k-points, spin-polarised): 31 s on 16 vCPUs (Intel Xeon)."]}}